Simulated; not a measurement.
{"formula": "TlBaClF4", "space_group": "C2/m", "property": "refractive index and optical absorption", "method": {"name": "r²SCAN by independent particles, moved to HSE06's gap, without excitons, local fields, phonons or spin–orbit coupling", "program": "dft", "known_error": "In our tests on 54 crystals with direct gaps over 1.2 eV, it missed the refractive index measured below the gap by 3% on average, while Abbe numbers were about a quarter too high, and absorption near the edge was often only half the measured."}, "notes": ["If p, d or f levels of Tl form a band edge, spin–orbit coupling mixes them, which can brighten a weak or forbidden transition, though not one that parity forbids, and can shrink the spread between polarisations.", "The onsets rest on HSE06's gap, which is too narrow in such halides, and leave out excitons, which lower a real edge and so take back part of that error. In our tests on five, that gap lay from 1.5 eV under the measured edge of absorption to 0.3 above it.", "The remaining notes are on the crystal's structure and ground state.", "The gap of a halide in r²SCAN is typically 25 to 35% too narrow, by our tests."], "values": {"refractive_index_at_long_wavelengths": 1.54, "electronic_permittivity": 2.37, "refractive_index_at_589_nm": 1.56, "refractive_index_at_589_nm_by_polarisation": {"along b": 1.51, "at 19° from a": 1.53, "at 37° from c": 1.65}, "birefringence_at_long_wavelengths": 0.127, "birefringence_at_589_nm": 0.142, "abbe_number": 34, "onset_of_direct_absorption_at_1_per_μm_eV": 4.62, "onset_above_band_gap_eV": 0.12, "onset_of_direct_absorption_at_10_per_μm_eV": 5.43, "direct_absorption_at_589_nm_per_μm": 0, "efficiency_of_an_ideal_solar_cell_0.5_μm_thick_by_direct_absorption_percent": 0.0}, "structure": {"cell": {"a": 11.786, "b": 7.747, "c": 7.934, "beta": 108.01}, "sites": [["Tl", "4i", 0.2382, 0, 0.1431], ["Ba", "4i", 0.4012, 0, 0.7067], ["Cl", "4i", 0.1053, 0, 0.8446], ["F", "4i", 0.3906, 0, 0.0362], ["F", "4i", 0.3947, 0, 0.3721], ["F", "8j", 0.1867, 0.206, 0.2815]], "relaxed_in": "r²SCAN", "starting_structure": "a calculated one from the Alexandria database"}, "ground_state": {"method": "r²SCAN", "program": "dft", "energy_above_hull_meV_per_atom": 116, "magnetic_order": "none"}, "notes_on_the_results": {"notes": ["Every transition is moved up by 1.03 eV, which makes the least direct gap 4.50 eV, as in HSE06. That is also its band gap.", "The transition across r²SCAN's least direct gap, at Γ, is weak: its Kane energy 2|p|²/m is 0.24 eV, as a mean over polarisations. The first transition at that point whose mean Kane energy is 1 eV or more lies 2.16 eV higher.", "Some polarisation reaches 1 per μm at 4.52 eV, and at 4.97 eV all of them do, a spread of 0.45 eV. The first polarisation lies at 3° from a and the last nearly perpendicular to the ab plane, 82° apart.", "Up to 12 eV, the mean ε₂, smoothed by 0.1 eV, has peaks of 1.5 at 6.4 eV, 1.9 at 7.4 eV, 1.2 at 9.1 eV and 2.2 at 11.1 eV."]}, "run_times": {"this_property": ["HSE06 single point with band energies (14 atoms, 18 k-points, bands at 5 k-points): 9 s on 16 vCPUs (AMD EPYC).", "r²SCAN single point with independent-particle optics (14 atoms, 48 k-points, 132 bands, k·p interpolation between the k-points): 34 s on 4 vCPUs (AMD EPYC).", "r²SCAN single point with independent-particle optics (14 atoms, 48 k-points, 1 k-point for the optics, 39 empty bands): 13 s on 4 vCPUs (AMD EPYC).", "Together these used 5.5 vCPU-minutes."]}}